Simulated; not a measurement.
{"title": "First ligand exchange, on hydroxylated anatase TiO₂(001), with 4.7 terminal OH per nm²: AlMe₃ monomer binds at O–H and loses Me as CH₄", "sort": "first ligand exchange", "process": "Steps of this sort occur in a precursor's half-cycle of atomic layer deposition. These molecules and this surface are one of many combinations that were calculated for comparison, and need not be a working process.", "equation": "O–H* + AlMe₃ → O–AlMe₂* + CH₄", "notation": "A star marks what is bound to the surface. Me is methyl. AlMe₃ arrives as a monomer. Such compounds can form dimers or chains, and the energies leave out what it takes to part those.", "surface": "hydroxylated anatase TiO₂(001), with 4.7 terminal OH per nm²", "molecules": ["AlMe₃, trimethylaluminium (TMA)", "CH₄, methane"], "series": [{"series": "on several surfaces: AlMe₃ monomer binds at X–H and loses Me as CH₄", "what_changes": "the surface", "here": "hydroxylated anatase TiO₂(001), with 4.7 terminal OH per nm²"}, {"series": "on hydroxylated anatase TiO₂(001), with 4.7 terminal OH per nm²: MMe₃ binds at O–H and loses Me as CH₄", "what_changes": "the central atom M", "here": "Al (monomer)"}, {"series": "on hydroxylated anatase TiO₂(001), with 4.7 terminal OH per nm²: AlL₃ binds at O–H and loses L as HL", "what_changes": "the ligand L", "here": "Me (monomer)"}, {"series": "on hydroxylated anatase TiO₂(001), with 4.7 terminal OH per nm²: a precursor of Al binds at O–H and loses Me as CH₄", "what_changes": "the rest of the precursor", "here": "AlMe₃ monomer"}], "method": {"slab": "The slab was cut from the bulk crystal, with 4 trilayers, of which the lowest 2 are held. Split water has opened every third row of its Ti–O–Ti bridges, at places that were sought with the learned potential PET-MAD and ranked in r²SCAN+rVV10. Its back has the same ending, which is held too. The cell has r²SCAN+rVV10's own lattice constants. The spacing of the opened rows is this cell's, and the slab leaves out the real clean face's reconstruction. One OH in six gives no hydrogen bond. For this record DFT relaxed all but the 63 held atoms of the slab's 126 (Ti₃₆H₁₂O₇₈), in a periodic cell of 11.33 by 11.33 Å at 90° (1.28 nm²) that is 27.5 Å high.", "dft": "Plane-wave PAW DFT in our DFT code, with a cutoff of 540 eV (around which the plane waves fade out), a 2×2 mesh of k-points shifted from Γ by 0.5 and 0.5 of a step, Gaussian smearing of 0.01 eV and a dipole correction. Each gas is one molecule in a box, at the same cutoff. Structures were converged on r²SCAN+rVV10's own forces, to 0.03 eV/Å unless a doubt says otherwise, by our optimiser, in which a learned potential only chooses the next point. Each energy is then a single point with a search for lower electronic states, magnetic ones included. The values in HSE06-D3(BJ), rev-vdW-DF2 and RPBE are such single points on r²SCAN+rVV10's structures, and not those methods' own minima or saddles. RPBE has no dispersion term, so can put a state that dispersion binds, as it does a large adsorbed molecule, far too high.", "search": "Paths were searched with the potential PET-MAD (PET-MAD-S 1.6, learned from r²SCAN without spin), with D3(BJ) added. From 26 choices of reacting atoms it relaxed 194 poses with the bonds half made, tried to climb from 32 of them to saddles, and drove the bonds from 20 other starts, and found 49 paths, repeats included. The choices were of these sorts: at an OH bonded to one Ti, with that group's own hydrogen; at an OH bonded to one Ti, with the proton of a neighbour, an OH bonded to one Ti; at an OH bonded to one Ti, with that group's own hydrogen, from a start that also touches an OH bonded to one Ti; at an OH bonded to one Ti, with that group's own hydrogen, from a start that also touches an O atom bonded to three Ti. A second learned potential made 192 further searches for saddles and relaxed 200 poses of the adsorbed gas. The path that is given began as the second potential's proposal. 10 of the lowest paths were then tried in DFT. The record gives one that runs downhill from the gas if there is one, and otherwise the lowest, preferring those without side reactions. Each saddle has a negative curvature in DFT, and was followed down on both sides. A lower path, or another reaction altogether, may exist. Any barrier between the gas and the path's start wasn't searched for in DFT.", "zero_point_terms": "They are harmonic, from the vibrations of 19 atoms at and around the reacting bonds, with all the others held. Each is for r²SCAN+rVV10's own states, and needn't suit a method whose value is between others.", "warnings": "The optimiser's points go through the program's interface for dynamics, which can warn of a trajectory's energy whenever the search jumps to an unrelated structure. A real change of electronic state at a given structure shows against its single point, and is then listed as a doubt."}, "known_errors": ["This sort of step missed our check against measurements. Against 4 measured apparent activation energies, of silanes with silica's OH and of water with Al–CH₃, with zero-point terms added, r²SCAN+rVV10 was off by 0.27 eV on average (31% of their mean size), and too low in 2. On the same structures the error was 0.26 eV (30%) in HSE06-D3(BJ), 0.28 eV (33%) in rev-vdW-DF2, 0.48 eV (56%) in RPBE. Of 5 differences over 0.3 eV between those cases, r²SCAN+rVV10 had the right sign in 3, and was off by 0.45 eV (55%) on average. One reference was measured in supercritical CO₂, and one is our slope through two measured rates. No barrier of a metal precursor, or on a nitride, was checked. As a rough test of energies, one molecule's ligand exchanges in r²SCAN+rVV10 released this share of a whole cycle's measured heat, which includes the film's condensation: 72% for Al₂O₃.", "In 97 random steps of this kind, searched with one potential, a second search with twice the tries found a path more than 0.1 eV lower, or one with no barrier, in 16, where barriers averaged 0.9 eV. Three slower ones hadn't ended, and neither search can find a mechanism that wasn't among its routes.", "On our structures, mostly of non-metals, VASP's single points repeated 133 of r²SCAN+rVV10's barriers to 0.008 eV on average (1% of their mean size), and 159 reaction energies to 0.012 eV (1%). A finer k-mesh moved such values by under 0.01 eV on average (under 1%), and by 0.17 eV at most.", "Energies are electronic ones, extrapolated to no smearing, with no zero-point, thermal or entropy terms and no spin–orbit coupling. They hold for this slab and coverage, and the slab's size wasn't varied for this case."], "doubts": ["Some of these results are doubtful; see the notes after them."], "reacting_bonds": {"site_and_mechanism": "at an OH bonded to one Ti, with the proton of a neighbour, an OH bonded to one Ti", "bonds_to_form": ["H121–C128", "Al127–O123"], "bonds_to_break": ["O116–H121", "Al127–C128"]}, "outcome": "One saddle was found on the path.", "values": [{"quantity": "barrier", "definition": "The energy of the saddle less that of the adsorbed complex. The path itself starts 0.10 eV above the latter, and no barrier between those two was calculated.", "eV": {"r²SCAN+rVV10": 0.35, "HSE06-D3(BJ)": 0.42, "rev-vdW-DF2": 0.32, "RPBE": 0.36}, "agreement": "The slab's 3 methods with dispersion span 0.10 eV, or 29% of r²SCAN+rVV10's value.", "zero_point_term_to_add_eV": {"r²SCAN+rVV10": -0.1}}, {"quantity": "saddle's energy from the gas", "definition": "The energy of the saddle less that of the reactants apart. It's negative where the saddle lies below the gas's level.", "eV": {"r²SCAN+rVV10": -1.04, "HSE06-D3(BJ)": -1.06, "rev-vdW-DF2": -0.86, "RPBE": -0.05}, "agreement": "The slab's 3 methods with dispersion agree on the sign, and span 0.20 eV, or 19% of r²SCAN+rVV10's value. RPBE, without dispersion, has the same sign as r²SCAN+rVV10.", "zero_point_term_to_add_eV": {"r²SCAN+rVV10": -0.02}}, {"quantity": "reverse barrier", "definition": "The energy of the saddle less that of the path's end.", "eV": {"r²SCAN+rVV10": 1.29, "HSE06-D3(BJ)": 1.29, "rev-vdW-DF2": 1.29, "RPBE": 1.39}, "agreement": "The slab's 3 methods with dispersion span 0.00 eV, or 0% of r²SCAN+rVV10's value.", "zero_point_term_to_add_eV": {"r²SCAN+rVV10": -0.13}}, {"quantity": "adsorption energy", "definition": "The energy of the adsorbed complex less that of the reactants apart. It's negative where the gas binds, before it reacts. Only places near the reacting sites were searched.", "eV": {"r²SCAN+rVV10": -1.4, "HSE06-D3(BJ)": -1.48, "rev-vdW-DF2": -1.18, "RPBE": -0.42}, "agreement": "The slab's 3 methods with dispersion agree on the sign, and span 0.30 eV, or 21% of r²SCAN+rVV10's value. RPBE, without dispersion, has the same sign as r²SCAN+rVV10.", "zero_point_term_to_add_eV": {"r²SCAN+rVV10": 0.08}}, {"quantity": "reaction energy", "definition": "The energy of the products apart less that of the reactants apart. It's negative where the step releases energy. The surface after was relaxed from this path's end, and may not be in its lowest form.", "eV": {"r²SCAN+rVV10": -2.48, "HSE06-D3(BJ)": -2.53, "rev-vdW-DF2": -2.33, "RPBE": -1.81}, "agreement": "The slab's 3 methods with dispersion agree on the sign, and span 0.20 eV, or 8% of r²SCAN+rVV10's value. RPBE, without dispersion, has the same sign as r²SCAN+rVV10.", "zero_point_term_to_add_eV": {"r²SCAN+rVV10": 0.07}}, {"quantity": "reaction energy to the lowest product found", "definition": "The same equation's energy, to the lowest product of a separate search over sites and conformers, which a learned potential proposed and DFT relaxed. No path to that product was calculated. This case's series take this value. Its route or site, before it relaxed: at an OH bonded to one Ti, with that group's own hydrogen, from a start that also touches an O atom bonded to three Ti. In it O93 is bonded to Ti105, Ti76 and Ti103; O115 is bonded to Ti103 and Al127; Al127 is bonded to O115, O116, C136 and C128.", "eV": {"r²SCAN+rVV10": -3.01, "HSE06-D3(BJ)": -2.97, "rev-vdW-DF2": -2.76, "RPBE": -2.12}, "agreement": "The slab's 3 methods with dispersion agree on the sign, and span 0.25 eV, or 8% of r²SCAN+rVV10's value. RPBE, without dispersion, has the same sign as r²SCAN+rVV10."}, {"quantity": "reaction energy before anything leaves", "definition": "The energy of the path's end less that of the reactants apart.", "eV": {"r²SCAN+rVV10": -2.33, "HSE06-D3(BJ)": -2.35, "rev-vdW-DF2": -2.14, "RPBE": -1.44}, "agreement": "The slab's 3 methods with dispersion agree on the sign, and span 0.21 eV, or 9% of r²SCAN+rVV10's value. RPBE, without dispersion, has the same sign as r²SCAN+rVV10.", "zero_point_term_to_add_eV": {"r²SCAN+rVV10": 0.11}}, {"quantity": "desorption energy of what leaves", "definition": "The energy of the products apart less that of the path's end. It includes the surface's relaxation afterwards, and no barrier to it was searched for.", "eV": {"r²SCAN+rVV10": -0.15, "HSE06-D3(BJ)": -0.18, "rev-vdW-DF2": -0.19, "RPBE": -0.37}, "agreement": "The slab's 3 methods with dispersion agree on the sign, and span 0.04 eV, or 27% of r²SCAN+rVV10's value. RPBE, without dispersion, has the same sign as r²SCAN+rVV10.", "zero_point_term_to_add_eV": {"r²SCAN+rVV10": -0.05}}], "rate_constants": {"about": "log₁₀ of rates in s⁻¹ over one saddle at one site, by harmonic transition-state theory. Each takes its method's energies, and r²SCAN+rVV10's quantum vibrations of the atoms that the zero-point terms cover, with those under 50 cm⁻¹ raised to that. The spread is that of the methods with dispersion. It isn't the whole error, since tunnelling, other paths, anharmonic motion and the other atoms' entropy are left out. None is given where a barrier is too low for the theory, or from a molecule that the method binds by under 3kT. They haven't been checked against measurements, and aren't rates of growth or etching.", "tables": [{"of": "From the adsorbed complex over the saddle. The molecule can desorb instead, so this doesn't rank gases by how readily they react.", "rates": [{"celsius": 100, "log10_per_second": {"r²SCAN+rVV10": 9.2, "HSE06-D3(BJ)": 8.3, "rev-vdW-DF2": 9.6, "RPBE": 9.1}, "spread_in_decades": 1.3}, {"celsius": 200, "log10_per_second": {"r²SCAN+rVV10": 9.9, "HSE06-D3(BJ)": 9.2, "rev-vdW-DF2": 10.3, "RPBE": 9.8}, "spread_in_decades": 1.1}, {"celsius": 300, "log10_per_second": {"r²SCAN+rVV10": 10.4, "HSE06-D3(BJ)": 9.8, "rev-vdW-DF2": 10.7, "RPBE": 10.3}, "spread_in_decades": 0.9}, {"celsius": 400, "log10_per_second": {"r²SCAN+rVV10": 10.7, "HSE06-D3(BJ)": 10.2, "rev-vdW-DF2": 11.0, "RPBE": 10.7}, "spread_in_decades": 0.8}]}]}, "states": {"about": "All of these are r²SCAN+rVV10's, unless a key names another method. An atom's number is its place in the cell, and a bonded neighbour is any atom within about 1.3 times the sum of the covalent radii, which at a saddle can be a mere contact. Energies count from the surface before the step, with any arriving gas far away. An imaginary wavenumber is from DFT's curvature along a direction that the optimiser's model gave, so its size is a lower limit. Stiff vibrations are the harmonic ones above 1300 cm⁻¹, of the atoms around the reacting bonds alone. A slab's gap and edges are those of the whole thin slab at its k-points, surface states and underside included, so they aren't the material's own. Those points omit Γ, so they can overstate even the slab's gap, and serve only to compare states. Where a molecule has no bound empty level, its LUMO is a state of its box. The dipole is the whole cell's, and is positive where its positive end is on top.", "in_order": [{"state": "the surface before the step", "is": "a minimum", "lengths_Å": {"O116–H121": 1.0}, "stiff_vibrations_per_cm": [2999, 3817], "bonded_neighbours_Å": {"O116": "H121 1.00, Ti105 1.77", "H121": "O116 1.00", "O123": "H126 0.96, Ti106 1.85"}, "bader_charges_e": {"O116": -1.17, "H121": 0.66, "O123": -1.17}, "gap_eV": {"r²SCAN+rVV10": 3.1, "HSE06-D3(BJ)": 4.25}, "band_edges_from_the_vacuum_eV": {"r²SCAN+rVV10": {"highest_filled": -8.0, "lowest_empty": -4.9}, "HSE06-D3(BJ)": {"highest_filled": -8.79, "lowest_empty": -4.54}}, "dipole_e_Å": 0.01}, {"state": "the arriving gas", "is": "a molecule of AlC₃H₉", "lengths_Å": {"Al127–C128": 1.95}, "bonded_neighbours_Å": {"Al127": "C128 1.95, C132 1.95, C136 1.95", "C128": "H131 1.09, H130 1.09, H129 1.10, Al127 1.95"}, "bader_charges_e": {"Al127": 2.35, "C128": -0.75}, "homo_lumo_gap_eV": {"r²SCAN+rVV10": 5.74, "HSE06-D3(BJ)": 6.39}}, {"state": "the adsorbed complex", "is": "a minimum off the path, the lowest that was found with the gas whole, which may lie at another site", "energy_eV": -1.4, "lengths_Å": {"Al127–C128": 1.98, "Al127–O116": 1.93, "Al127–Ti105": 3.45}, "bonded_neighbours_Å": {"Ti105": "O113 1.77, O116 1.85, O96 1.95, O93 1.95, O87 1.99", "O116": "H121 1.02, Ti105 1.85, Al127 1.93", "Al127": "O116 1.93, C128 1.98, C132 1.99, C136 1.99", "C128": "H129 1.09, H131 1.10, H130 1.10, Al127 1.98"}, "bader_charges_e": {"Ti105": 2.32, "O116": -1.34, "Al127": 2.42, "C128": -0.68, "sum over the atoms from the gas": 0.06}, "gap_eV": {"r²SCAN+rVV10": 1.2, "HSE06-D3(BJ)": 2.13}, "dipole_e_Å": -0.21, "other_bonds_since_the_reactants": "O116–Al127 formed"}, {"state": "the path's start", "is": "a minimum", "energy_eV": -1.3, "lengths_Å": {"H121–C128": 2.38, "Al127–O123": 1.95, "O116–H121": 0.97, "Al127–C128": 1.99}}, {"state": "the saddle", "is": "a saddle", "energy_eV": -1.04, "lengths_Å": {"H121–C128": 1.49, "Al127–O123": 1.88, "O116–H121": 1.15, "Al127–C128": 2.09}, "angles_deg": {"O116–H121–C128": 172, "Al127–C128–H121": 77, "C128–Al127–O123": 105}, "imaginary_wavenumber_per_cm": 748, "bonded_neighbours_Å": {"O116": "H121 1.15, Ti105 1.76", "H121": "O116 1.15", "O123": "H126 1.03, Ti106 1.86, Al127 1.88", "Al127": "O123 1.88, C136 1.95, C132 1.97, C128 2.09", "C128": "H129 1.09, H131 1.09, H130 1.10, Al127 2.09"}, "bader_charges_e": {"O116": -1.14, "H121": 0.53, "O123": -1.35, "Al127": 2.43, "C128": -0.69}, "gap_eV": {"r²SCAN+rVV10": 1.5, "HSE06-D3(BJ)": 2.44}, "dipole_e_Å": 0.0}, {"state": "the path's end", "is": "a minimum", "energy_eV": -2.33, "lengths_Å": {"H121–C128": 1.1, "Al127–O123": 1.76, "O116–H121": 2.95, "Al127–C128": 2.74}, "bonded_neighbours_Å": {"O116": "H126 0.99, Ti105 1.76", "H121": "C128 1.10", "O123": "Al127 1.76, Ti106 1.79", "Al127": "O123 1.76, C136 1.93, C132 1.95", "C128": "H130 1.09, H131 1.09, H129 1.09, H121 1.10"}, "bader_charges_e": {"O116": -1.15, "H121": -0.04, "O123": -1.36, "Al127": 2.41, "C128": -0.06}, "gap_eV": {"r²SCAN+rVV10": 2.36, "HSE06-D3(BJ)": 3.33}, "dipole_e_Å": 0.35, "other_bonds_since_the_reactants": "O116–H126 formed, and O123–H126 parted"}, {"state": "the surface after the step", "is": "a minimum", "lengths_Å": {"Al127–O123": 1.86}, "bonded_neighbours_Å": {"O116": "H126 0.99, Ti105 1.75", "O123": "Ti106 1.74, Al127 1.86", "Al127": "O123 1.86, O109 1.94, C136 1.94, C132 1.96"}, "bader_charges_e": {"O116": -1.15, "O123": -1.24, "Al127": 2.44}, "gap_eV": {"r²SCAN+rVV10": 1.64, "HSE06-D3(BJ)": 2.6}, "band_edges_from_the_vacuum_eV": {"r²SCAN+rVV10": {"highest_filled": -6.66, "lowest_empty": -5.02}, "HSE06-D3(BJ)": {"highest_filled": -7.27, "lowest_empty": -4.67}}, "dipole_e_Å": -0.08, "other_bonds_since_the_reactants": "O109–Al127 and O116–H126 formed, and O123–H126 parted"}, {"state": "the leaving gas", "is": "a molecule of CH₄", "lengths_Å": {"H121–C128": 1.09}, "bonded_neighbours_Å": {"H121": "C128 1.09", "C128": "H130 1.09, H121 1.09, H129 1.09, H131 1.09"}, "bader_charges_e": {"H121": -0.01, "C128": 0.02}, "homo_lumo_gap_eV": {"r²SCAN+rVV10": 9.74, "HSE06-D3(BJ)": 10.18}}]}, "structures": {"about": "Positions in Å of the reacting groups and the atoms that hold them, with the vacuum along +z. The slab is periodic in its plane, so two bonded atoms may be printed a cell apart. The minima and saddles are r²SCAN+rVV10's.", "the path's start": "Ti105 -0.01 6.05 15.51; Ti106 -0.01 1.39 15.48; O116 -0.02 4.93 16.96; H121 0.43 5.10 17.81; O123 -0.01 2.41 17.02; H126 -0.05 3.42 16.96; Al127 0.16 1.94 18.90; C128 0.98 3.62 19.58; H129 1.82 3.96 18.95; H130 1.41 3.47 20.57; H131 0.27 4.45 19.69; C132 -1.76 1.70 19.35; H133 -2.30 2.65 19.25; H134 -1.95 1.36 20.37; H135 -2.21 0.94 18.70; C136 1.28 0.32 18.96; H137 0.72 -0.59 18.72; H138 2.14 0.36 18.29; H139 1.68 0.18 19.97", "the saddle": "Ti105 -0.01 6.06 15.55; Ti106 -0.01 1.39 15.46; O116 -0.04 4.97 16.93; H121 0.43 4.66 17.94; O123 -0.05 2.53 16.92; H126 -0.16 3.53 16.72; Al127 0.19 2.56 18.79; C128 1.21 4.35 19.17; H129 2.25 4.27 18.86; H130 1.14 3.95 20.19; H131 0.98 5.41 19.33; C132 -1.64 2.66 19.49; H133 -2.21 3.51 19.08; H134 -1.68 2.78 20.58; H135 -2.20 1.73 19.29; C136 1.37 1.08 19.25; H137 0.95 0.12 18.91; H138 2.36 1.18 18.80; H139 1.52 0.99 20.33", "the path's end": "Ti105 -0.01 6.02 15.54; Ti106 0.00 1.36 15.50; O116 -0.03 4.95 16.93; H121 0.55 3.77 19.58; O123 0.03 2.33 17.01; H126 -0.02 3.96 16.96; Al127 0.11 1.67 18.63; C128 1.64 3.79 19.48; H129 2.02 3.15 18.68; H130 2.10 3.49 20.42; H131 1.90 4.81 19.22; C132 -1.55 1.99 19.61; H133 -1.99 2.97 19.41; H134 -1.41 1.92 20.69; H135 -2.30 1.22 19.36; C136 1.47 0.38 19.10; H137 1.07 -0.64 19.05; H138 2.33 0.43 18.43; H139 1.83 0.53 20.12"}, "notes_on_the_results": {"doubts": ["The products apart lie below the path's end, so the surface or the molecule has rearranged, and the desorption energy is no plain binding energy.", "By the path's end, O123–H126 parted too. The equation doesn't show that, and the energies include it."]}, "run_times": ["search for the step's paths with the learned potential PET-MAD and D3(BJ) (139 atoms): 4,891 s on 16 vCPUs (Intel Xeon).", "first guesses at the step's saddles with the learned potential PET-MAD and D3(BJ) (139 atoms): 608 s on 16 vCPUs (AMD EPYC).", "searches for saddles and their ends with a learned potential, and not DFT, 3 runs (139 atoms): 40 to 178 s each on one shared H100.", "turning groups about their bonds, with no energies: 3 s on 4 vCPUs (AMD EPYC).", "relaxations with a learned potential, and not DFT, 2 runs (134 to 139 atoms): 47 to 50 s each on one shared H100.", "checks of the proposed structures with the learned potential PET-MAD and D3(BJ), 2 runs (139 atoms): 72 to 471 s each on 8 vCPUs (AMD EPYC, Intel Xeon).", "r²SCAN+rVV10 relaxation in our DFT code, with the learned potential PET-MAD choosing the steps, 12 runs (126 to 139 atoms): 74 to 405 s each on 16 vCPUs (AMD EPYC, Intel Xeon).", "r²SCAN+rVV10 single point in our DFT code, with a search for lower electronic states, 15 runs (126 to 139 atoms): 214 to 1,098 s each on 16 vCPUs (AMD EPYC, AMD EPYC 9755, Intel Xeon).", "r²SCAN+rVV10 relaxation of a molecule in our DFT code, with the learned potential PET-MAD choosing the steps, 3 runs (5 to 13 atoms): 13 to 27 s each on 8 vCPUs (AMD EPYC, Intel Xeon).", "r²SCAN+rVV10 single point of a molecule in our DFT code, with a search for lower electronic states, 3 runs (5 to 13 atoms): 17 to 34 s each on 8 vCPUs (AMD EPYC, Intel Xeon).", "r²SCAN+rVV10 search for saddles and their ends in our DFT code, with the learned potential PET-MAD choosing the steps (139 atoms): 6,572 s on 16 vCPUs (Intel Xeon).", "search for the lowest product with the learned potential PET-MAD and D3(BJ) (139 atoms): 689 s on 16 vCPUs (AMD EPYC).", "rev-vdW-DF2 single point in our DFT code, with a search for lower electronic states, 2 runs (126 to 134 atoms): 97 to 136 s each on 16 vCPUs (AMD EPYC).", "RPBE single point in our DFT code, with a search for lower electronic states, 2 runs (126 to 134 atoms): 88 to 159 s each on 16 vCPUs (AMD EPYC, Intel Xeon).", "HSE06-D3(BJ) single point in our DFT code, with a search for lower electronic states (134 atoms): 40 s on one H100.", "ωB97M-V single point in our DFT code, with a search for lower electronic states (134 atoms): 97 s on one H100.", "rev-vdW-DF2 single point of a molecule in our DFT code, with a search for lower electronic states, 2 runs (5 to 13 atoms): 14 to 18 s each on 8 vCPUs (AMD EPYC, AMD EPYC 9755).", "RPBE single point of a molecule in our DFT code, with a search for lower electronic states, 2 runs (5 to 13 atoms): 6 to 9 s each on 8 vCPUs (AMD EPYC, AMD EPYC 9755).", "HSE06-D3(BJ) single point of a molecule in our DFT code, with a search for lower electronic states, 2 runs (5 to 13 atoms): 12 to 23 s each on 8 vCPUs (AMD EPYC, AMD EPYC 9755).", "HSE06-D3(BJ) single point in our DFT code, with a search for lower electronic states (126 atoms): 38 s on one H200.", "rev-vdW-DF2 single points on 4 structures in our DFT code, with a search for lower electronic states (139 atoms): 1,320 s on 16 vCPUs (Intel Xeon).", "RPBE single points on 4 structures in our DFT code, with a search for lower electronic states (139 atoms): 959 s on 16 vCPUs (Intel Xeon).", "HSE06-D3(BJ) single points on 4 structures in our DFT code, with a search for lower electronic states (139 atoms): 152 s on one H100.", "r²SCAN+rVV10 force constants by finite differences in our DFT code, 5 runs (126 to 139 atoms): 865 to 3,973 s each on 16 vCPUs (AMD EPYC, AMD EPYC 9755, Intel Xeon).", "r²SCAN+rVV10 force constants by finite differences in our DFT code, 2 runs (5 to 13 atoms): 79 to 294 s each on 8 vCPUs (AMD EPYC, AMD EPYC 9755)."]}